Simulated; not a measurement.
{"subject": "Diffusion of one Cu adatom at a close-packed step of Ag(100)", "series": ["Adatoms at a close-packed step of Ag(100), in which the adatom changes", "Cu adatoms at a close-packed step of metals' fcc (100) faces, in which the substrate's metal changes"], "substrate": "The cell has Ag₈₀ and one adatom, in 11.53 × 13.21 Å at 84°, and is 24.0 Å high. It was cut from the fcc crystal (a = 4.077 Å in r²SCAN+rVV10), with close-packed rows along x, and its lowest 40 atoms are held. The slab is the vicinal (9 1 1) face, whose straight steps have no kinks and lie only four or five rows apart. The clean slab was relaxed in each semilocal method, also from one random shake, which found nothing lower by over 0.02 eV. No other reconstruction was tried, whatever the real face does.", "method": {"r²SCAN+rVV10": "Plane-wave PAW in the DFT code, with a cutoff of 450 eV (the middle of a smooth one), 3 × 3 k-points centred on Γ, Gaussian smearing of 0.15 eV extrapolated to zero, and a dipole correction. Sites and saddles were run without spin, unless a test of each found a lower magnetic state. Each site and saddle is converged to 0.03 eV/Å on DFT's own forces, and each saddle's DFT curvature along its path is negative or nearly zero, unless a doubt says otherwise. Forces had an SCF tolerance of 1e-6 eV an atom, which is looser than the default. Each energy had the default, and the program's search for lower electronic states.", "PBEsol": "Converged in the same way at its own lattice constant (-0.6%), with a cutoff of 420 eV. Its points began at r²SCAN+rVV10's, and it had no search of its own for other sites or paths.", "RPBE": "Converged in the same way at its own lattice constant (+3.3%), with a cutoff of 420 eV. Its points began at r²SCAN+rVV10's, and it had no search of its own for other sites or paths.", "search": "The learned potential PET-MAD-S v1.6.0, corrected to this case's 23 r²SCAN+rVV10 points, proposed the structures. From 19 unlike places it found 4 sites and traced 6 paths between sites, and 1 exchange with one surface atom, of which DFT followed the lowest if it came within about 0.6 eV of the hops. Every energy here is DFT's, but which sites a saddle joins, and the stability of each point in other directions, rest on that corrected potential.", "left_out": "The energies have no zero-point or thermal part, and no spin–orbit coupling. The cell is neutral, and the surface has no defects but those named."}, "known_errors": ["Against 5 measured barriers along steps, r²SCAN+rVV10's median error is 35% (0.27 eV), and against 10 measured Ehrlich–Schwoebel barriers it is 0.15 eV (120% of their mean size), with 0.68 eV the worst. PBEsol's are 39% and 136%, and RPBE's 30% and 98%. Always guessing the median measured value would err by 18% and 0.05 eV (44%), so both miss our marks. It was noticed afterwards that one measured descent probably counts from a trap at the step's brink. Counted so, r²SCAN+rVV10's median error falls to 0.10 eV (85%), which still misses. Real steps have kinks, at which descent can be easier. On flat faces, mostly of metals, r²SCAN+rVV10's barriers have a median error of 26% against 87 measurements, which misses our mark of 20%.", "Against 26 measured adsorption energies of metal atoms, nearly all on metals, r²SCAN+rVV10's median error is 26% (0.53 eV; always guessing the measured median gives 15%), and it binds too strongly in 21. That misses our mark of 10%.", "A harder search from other starts, begun on another potential, was made for 7 random cases of this sort (1 slower one had not ended, and may do worse). It changed none of 27 barriers by over 0.03 eV, and 1 more had a value in only one of the searches. Rearranged structures are only met by chance, and it met one over 0.1 eV below the usual search's lowest in none of those cases.", "In 4 random cases at steps, one more layer with a finer k-mesh and more vacuum changed barriers by a mean of 0.02 eV (4% of their mean size) and at most 0.05 eV, and adsorption energies by a mean of 0.01 eV (1% or less of their mean size) and at most 0.01 eV. It changed one case's Ehrlich–Schwoebel barriers by more, from +0.09 to -0.06 eV by a hop, and from -0.07 to -0.16 by exchange. Wider terraces weren't tried. "], "meanings": "An adsorption energy is from the clean slab and the free atom, and is negative where the atom binds. The terrace's hop runs along the step, between the first and second rows behind the edge's own. A barrier for descending counts from the lowest site at the brink, or from the terrace's if the brink has none. An Ehrlich–Schwoebel barrier is the descent's saddle less that of the terrace's hop. In an exchange the adatom takes the place of an atom of the edge, and pushes it out to the step's foot. Exchange on the terrace and along the foot isn't covered, though on some (100) faces it is the terrace's easier move.", "energies_eV": {"barrier for hopping on the terrace": {"r²SCAN+rVV10": 0.672, "PBEsol": 0.699, "RPBE": 0.525}, "barrier for hopping along the step's foot": {"r²SCAN+rVV10": 0.44, "PBEsol": 0.459, "RPBE": 0.341}, "barrier for descending by a hop": {"r²SCAN+rVV10": 0.871, "PBEsol": 0.878, "RPBE": 0.601}, "Ehrlich–Schwoebel barrier, by a hop": {"r²SCAN+rVV10": 0.252, "PBEsol": 0.218, "RPBE": 0.112}, "barrier for descending by exchange": {"r²SCAN+rVV10": 0.346, "PBEsol": 0.407, "RPBE": 0.284}, "Ehrlich–Schwoebel barrier, by exchange": {"r²SCAN+rVV10": -0.273, "PBEsol": -0.253, "RPBE": -0.204}, "energy at the step's foot, from the terrace": {"r²SCAN+rVV10": -0.312, "PBEsol": -0.306, "RPBE": -0.193}, "adsorption energy at the step's foot": {"r²SCAN+rVV10": -3.367, "PBEsol": -3.355, "RPBE": -2.348}}, "agreement_between_methods": ["The barrier for hopping along the step's foot spans 0.118 eV among these 3 methods, or 29% of their mean size.", "The adsorption energy at the step's foot spans 1.019 eV among these 3 methods, or 34% of their mean size.", "Of descent by a hop and descent by exchange, descent by exchange is lower in r²SCAN+rVV10, PBEsol and RPBE.", "They agree on the sign of each energy that more than one of them gives."], "rates_per_second": {"about": "At 25, 100, 250 and 400 °C, for crossing one copy of that saddle from the site that its barrier counts from, by transition-state theory with no tunnelling or recrossing. Every method takes r²SCAN+rVV10's prefactors, which treat the adatom alone, on a held slab, as a quantum harmonic oscillator. The prefactors haven't been checked against measurements, and an error of 0.1 eV in a barrier changes a rate 49-fold at 25 °C and 5.6-fold at 400 °C.", "hopping on the terrace": {"prefactor": "3.6e12, 3.6e12, 3.6e12, 3.6e12 (from vibrations of 3.9, 3.9 and 4.2 THz at the site, and 3.5 and 5.0 THz across the saddle)", "r²SCAN+rVV10": "1.6e1, 3.0e3, 1.2e6, 3.4e7", "PBEsol": "5.6e0, 1.3e3, 6.7e5, 2.1e7", "RPBE": "4.9e3, 2.9e5, 3.2e7, 4.2e8", "fastest_over_slowest": "8.7e2, 2.2e2, 47, 20"}, "hopping along the step's foot": {"prefactor": "4.1e12, 4.1e12, 4.1e12, 4.1e12 (from vibrations of 3.6, 3.7 and 4.4 THz at the site, and 2.8 and 5.1 THz across the saddle)", "r²SCAN+rVV10": "1.5e5, 4.7e6, 2.3e8, 2.1e9", "PBEsol": "7.1e4, 2.6e6, 1.5e8, 1.5e9", "RPBE": "7.1e6, 1.0e8, 2.1e9, 1.1e10", "fastest_over_slowest": "99, 39, 14, 7.6"}, "descending by a hop": {"prefactor": "3.8e12, 3.8e12, 3.8e12, 3.7e12 (from vibrations of 3.9, 4.0 and 4.2 THz at the site, and 3.5 and 5.0 THz across the saddle)", "r²SCAN+rVV10": "7.2e-3, 6.5e0, 1.5e4, 1.1e6", "PBEsol": "5.5e-3, 5.2e0, 1.3e4, 1.0e6", "RPBE": "2.6e2, 2.9e4, 6.1e6, 1.2e8", "fastest_over_slowest": "4.8e4, 5.5e3, 4.7e2, 1.2e2"}, "descending by exchange": {"prefactor": "3.6e12, 3.6e12, 3.6e12, 3.6e12 (assumed to be that for hopping on the terrace, so these rates may be tenfold off or more)", "r²SCAN+rVV10": "5.2e6, 7.7e7, 1.7e9, 9.3e9", "PBEsol": "4.8e5, 1.2e7, 4.3e8, 3.2e9", "RPBE": "5.8e7, 5.3e8, 6.6e9, 2.7e10", "fastest_over_slowest": "1.2e2, 46, 15, 8.3"}}, "sites_and_saddles_in_r²SCAN+rVV10": {"terrace site": {"nearest_neighbours_A": "4 Ag at 2.55", "distance_beyond_the_edge's_row_A": -4.27, "height_over_the_edge's_row_A": 1.56, "most_displaced_atom_of_the_slab": "Ag, by 0.06 Å", "adatom's_Bader_charge_e": 0.03, "adatom's_Hirshfeld_moment_muB": 0.0, "change_in_the_work_function_eV": 0.0, "atoms_around_the_adatom_A": "Cu 0.00 0.00 0.00; Ag 1.48 -1.22 -1.68; Ag -1.48 -1.22 -1.68; Ag 1.48 1.67 -1.23; Ag -1.48 1.67 -1.23; Ag 0.00 0.55 -3.46"}, "saddle on the terrace": {"energy_over_the_terrace_site_eV": 0.672, "nearest_neighbours_A": "2 Ag at 2.46", "distance_beyond_the_edge's_row_A": -4.26, "height_over_the_edge's_row_A": 1.99, "most_displaced_atom_of_the_slab": "Ag, by 0.08 Å", "adatom's_Bader_charge_e": 0.01, "adatom's_Hirshfeld_moment_muB": 0.0, "change_in_the_work_function_eV": -0.05, "adatom's_rough_share_of_the_motion_along_the_path": 0.95, "atoms_around_the_adatom_A": "Cu 0.00 0.00 0.00; Ag 0.00 -1.18 -2.16; Ag 0.00 1.77 -1.72; Ag 2.86 1.68 -1.65; Ag -2.86 1.69 -1.66; Ag -2.86 -1.13 -2.09; Ag 2.86 -1.13 -2.09"}, "site at the brink": {"energy_over_the_terrace_site_eV": 0.053, "nearest_neighbours_A": "2 Ag at 2.54, 2 Ag at 2.55", "distance_beyond_the_edge's_row_A": -1.4, "height_over_the_edge's_row_A": 1.5, "most_displaced_atom_of_the_slab": "Ag, by 0.07 Å", "adatom's_Bader_charge_e": 0.03, "adatom's_Hirshfeld_moment_muB": 0.0, "change_in_the_work_function_eV": 0.0, "atoms_around_the_adatom_A": "Cu 0.00 0.00 0.00; Ag -1.48 -1.26 -1.63; Ag 1.49 -1.26 -1.63; Ag 1.48 1.66 -1.25; Ag -1.48 1.66 -1.25; Ag 0.00 0.55 -3.40"}, "saddle of the descent by a hop": {"energy_over_the_terrace_site_eV": 0.924, "nearest_neighbours_A": "2 Ag at 2.46", "distance_beyond_the_edge's_row_A": 0.58, "height_over_the_edge's_row_A": 1.88, "most_displaced_atom_of_the_slab": "Ag, by 0.05 Å", "adatom's_Bader_charge_e": 0.01, "adatom's_Hirshfeld_moment_muB": 0.0, "change_in_the_work_function_eV": -0.07, "adatom's_rough_share_of_the_motion_along_the_path": 0.97, "atoms_around_the_adatom_A": "Cu 0.00 0.00 0.00; Ag -1.49 -0.28 -1.94; Ag 1.49 -0.28 -1.94; Ag 0.00 1.56 -3.56; Ag -1.45 -3.11 -2.33; Ag 1.45 -3.12 -2.32"}, "saddle of the descent by exchange": {"energy_over_the_terrace_site_eV": 0.399, "nearest_neighbours_A": "1 Ag at 2.45, 1 Ag at 2.47, 1 Ag at 2.50, 2 Ag at 2.63", "distance_beyond_the_edge's_row_A": -1.08, "height_over_the_edge's_row_A": 0.66, "most_displaced_atom_of_the_slab": "Ag, by 1.14 Å, with its neighbours 1 Cu at 2.47, 1 Ag at 2.68, 1 Ag at 2.75, 1 Ag at 2.88 Å", "adatom's_Bader_charge_e": 0.05, "adatom's_Hirshfeld_moment_muB": 0.0, "change_in_the_work_function_eV": 0.04, "adatom's_rough_share_of_the_motion_along_the_path": 0.48, "atoms_around_the_adatom_A": "Cu 0.00 0.00 0.00; Ag -1.10 -2.03 -0.82; Ag -1.07 2.22 -0.06; Ag 2.08 1.31 -0.45; Ag 0.50 0.10 -2.58; Ag 1.89 -1.64 -0.82; Ag -2.29 0.09 -2.53; Ag 0.54 2.96 -2.16; Ag -3.74 1.25 -0.47; Ag 0.48 -2.76 -3.06"}, "site at the step's foot": {"energy_over_the_terrace_site_eV": -0.312, "nearest_neighbours_A": "2 Ag at 2.54, 2 Ag at 2.63, 1 Ag at 2.72", "distance_beyond_the_edge's_row_A": 2.83, "height_over_the_edge's_row_A": -0.38, "most_displaced_atom_of_the_slab": "Ag, by 0.13 Å", "adatom's_Bader_charge_e": 0.05, "adatom's_Hirshfeld_moment_muB": 0.0, "change_in_the_work_function_eV": 0.02, "atoms_around_the_adatom_A": "Cu 0.00 0.00 0.00; Ag 1.51 -1.04 -1.76; Ag -1.52 -1.04 -1.75; Ag 1.44 1.81 -1.25; Ag -1.45 1.80 -1.25; Ag 0.00 -2.72 -0.05; Ag 0.00 0.68 -3.53; Ag 2.88 -2.84 -0.05; Ag -2.89 -2.84 -0.06"}, "saddle along the step's foot": {"energy_over_the_terrace_site_eV": 0.128, "nearest_neighbours_A": "1 Ag at 2.43, 1 Ag at 2.70, 1 Ag at 2.71, 1 Ag at 2.72", "distance_beyond_the_edge's_row_A": 2.43, "height_over_the_edge's_row_A": 0.11, "most_displaced_atom_of_the_slab": "Ag, by 0.24 Å", "adatom's_Bader_charge_e": 0.04, "adatom's_Hirshfeld_moment_muB": 0.0, "change_in_the_work_function_eV": 0.0, "adatom's_rough_share_of_the_motion_along_the_path": 0.88, "atoms_around_the_adatom_A": "Cu 0.00 0.00 0.00; Ag -0.02 -0.61 -2.35; Ag 1.39 -2.27 -0.46; Ag -0.02 2.17 -1.63; Ag -1.43 -2.27 -0.46; Ag 2.86 -0.52 -2.11; Ag -2.91 -0.52 -2.11; Ag 2.85 2.29 -1.72; Ag -2.90 2.28 -1.72"}}, "clean_surface": {"work_function_eV": {"r²SCAN+rVV10": 4.22, "PBEsol": 4.33, "RPBE": 3.98}}, "free_atom": {"moment_muB": {"r²SCAN+rVV10": 1.0, "PBEsol": 1.0, "RPBE": 1.0}}, "run_times": ["r²SCAN+rVV10 relaxation of a bulk metal in the DFT code (1 atoms): 8 s on 8 vCPUs (AMD EPYC).", "r²SCAN+rVV10 relaxation of a clean slab (80 atoms): 482 s on 16 vCPUs (AMD EPYC).", "search for sites and paths on the learned potential PET-MAD-S v1.6.0 (81 atoms): 364 s on 8 vCPUs (AMD EPYC).", "r²SCAN+rVV10 single points that steer the search in the DFT code, 3 runs (81 atoms): 197 to 364 s each on 16 vCPUs (AMD EPYC, Intel Xeon).", "search for sites and paths on the learned potential PET-MAD-S v1.6.0, corrected to the DFT points so far, 2 runs (81 atoms): 470 to 586 s each on 8 vCPUs (AMD EPYC).", "r²SCAN+rVV10 points that settle a minimum, and its search for lower states, in the DFT code, 3 runs (81 atoms): 547 to 1,124 s each on 16 vCPUs (AMD EPYC, Intel Xeon).", "r²SCAN+rVV10 points that settle a saddle, and its search for lower states, in the DFT code, 4 runs (81 atoms): 711 to 1,447 s each on 16 vCPUs (AMD EPYC, Intel Xeon).", "r²SCAN+rVV10 single point of a clean slab, with the search for lower states, in the DFT code (80 atoms): 451 s on 16 vCPUs (AMD EPYC).", "r²SCAN+rVV10 states of a free atom in the DFT code (1 atoms): 31 s on 8 vCPUs (AMD EPYC).", "r²SCAN+rVV10 single points for the adatom's vibrations in the DFT code, 6 runs (81 atoms): 290 to 981 s each on 16 vCPUs (AMD EPYC, Intel Xeon).", "PBEsol relaxation of a bulk metal in the DFT code (1 atoms): 8 s on 8 vCPUs (AMD EPYC).", "PBEsol relaxation of a clean slab, 2 runs (80 atoms): 33 to 220 s each on 16 vCPUs (AMD EPYC).", "PBEsol single point of a clean slab, with the search for lower states, in the DFT code (80 atoms): 230 s on 16 vCPUs (AMD EPYC).", "PBEsol states of a free atom in the DFT code (1 atoms): 11 s on 8 vCPUs (AMD EPYC).", "PBEsol points that settle a minimum, and its search for lower states, in the DFT code, 3 runs (81 atoms): 229 to 353 s each on 16 vCPUs (AMD EPYC, Intel Xeon).", "PBEsol points that settle a saddle, and its search for lower states, in the DFT code, 4 runs (81 atoms): 300 to 796 s each on 16 vCPUs (AMD EPYC, Intel Xeon).", "RPBE relaxation of a bulk metal in the DFT code (1 atoms): 8 s on 8 vCPUs (AMD EPYC).", "RPBE relaxation of a clean slab, 2 runs (80 atoms): 33 to 305 s each on 16 vCPUs (AMD EPYC).", "RPBE single point of a clean slab, with the search for lower states, in the DFT code (80 atoms): 247 s on 16 vCPUs (AMD EPYC).", "RPBE states of a free atom in the DFT code (1 atoms): 11 s on 8 vCPUs (AMD EPYC).", "RPBE points that settle a minimum, and its search for lower states, in the DFT code, 3 runs (81 atoms): 307 to 675 s each on 16 vCPUs (AMD EPYC, Intel Xeon).", "RPBE points that settle a saddle, and its search for lower states, in the DFT code, 4 runs (81 atoms): 362 to 762 s each on 16 vCPUs (AMD EPYC, Intel Xeon)."]}